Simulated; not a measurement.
{"formula": "Li2YPuS4", "space_group": "P2/m", "property": "band gap", "method": {"name": "HSE06, without phonons or spin–orbit coupling", "program": "dft", "known_error": "We have no test on such magnets, and in our tests on four magnetic dioxides of actinides HSE06 missed the measured gap by 0.3 eV on average."}, "notes": ["The least direct gap is taken within one spin.", "HSE06 with spin–orbit coupling isn't set up here for magnets.", "Spin–orbit coupling, which is left out, splits a partly filled f shell, and may change this gap markedly.", "Coordinates of k are in the reciprocal axes of the conventional cell.", "The remaining notes are on the crystal's structure and ground state.", "A partly filled 5f shell has several states in r²SCAN, and a calculation can end in one that is up to 0.1 eV per atom above the lowest, with another gap and another ranking of the magnetic orders.", "r²SCAN puts the filled 5f levels of plutonium too high and the empty ones too low, so the real gap may be much wider than r²SCAN's.", "r²SCAN can choose the wrong magnetic order, or give one to a crystal that really has none."], "caution": "The crystal's structure or ground state is in some doubt; see the notes after the results.", "values": {"band_gap_eV": 1.8, "gap_type": "indirect, but nearly direct", "valence_top_at": "Γ", "conduction_bottom_at": "zone-boundary point k = (0.5, 0.5, −0.5)", "least_direct_gap_eV": 1.82, "least_direct_gap_at": "Γ", "band_gap_with_spin_orbit_eV": null}, "structure": {"cell": {"a": 6.578, "b": 3.973, "c": 6.855, "beta": 110.44}, "sites": [["Li", "1a", 0, 0, 0], ["Li", "1f", 0, 0.5, 0.5], ["Y", "1e", 0.5, 0.5, 0], ["Pu", "1g", 0.5, 0, 0.5], ["S", "2m", 0.2497, 0, 0.7541], ["S", "2n", 0.2479, 0.5, 0.2443]], "relaxed_in": "r²SCAN", "starting_structure": "a calculated one from the Alexandria database"}, "ground_state": {"method": "r²SCAN", "program": "dft", "energy_above_hull_meV_per_atom": 10, "band_gap_eV": 0.67, "band_gap_with_spin_orbit_eV": 0.6, "magnetic_order": "ferromagnetic", "kind_of_order_is_decided_in_this_method": false}, "notes_on_the_results": {"notes": ["Both edges belong to the majority spin.", "The remaining notes are on the crystal's structure and ground state.", "The ground state's moments on plutonium are the spins alone, without the orbital moments that spin–orbit coupling brings. The real moments on plutonium, and their order, may be quite different, or they may vanish.", "The magnetic order is undecided, since the lowest states are too close to rank with confidence.", "The gap depends on the order: in r²SCAN and on the same k-points, another state, with opposed spins and no net moment, has a gap that is 0.32 eV wider."]}, "run_times": {"this_property": ["HSE06 single point with band energies, 2 runs (8 atoms, 48 k-points, bands at 6 k-points, spin-polarised): 2.7 to 7.8 min each on 16 vCPUs (Intel Xeon).", "PBEsol+U single point, 2 runs (8 atoms, 18 k-points, spin-polarised): 4 to 8 s each on 4 vCPUs (Intel Xeon).", "PBEsol+U search for the lowest filling of the orbitals (8 atoms, 18 k-points, spin-polarised, light settings): 42 s on 4 vCPUs (Intel Xeon).", "Together these used 2.9 vCPU-hours."]}}